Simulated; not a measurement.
{"formula": "Pd8PTe2", "space_group": "C2/m", "property": "orbital make-up of the electronic states", "method": {"name": "r²SCAN, with Löwdin's projections of the states", "program": "our DFT code", "known_error": "In our tests on 61 crystals, our DFT code and VASP agreed within 0.05 eV on a centre and 1 point on a share nine times in ten, but another choice of orbitals often changes a share by 10 to 60% of itself, and typically moves a centre by 0.1 eV, or by 0.3 for an early metal's d and 0.7 for a metal's p."}, "notes": ["Our DFT code projects the states on free atoms' orbitals, made orthogonal by Löwdin's method, and our own script averages over energy, so counts and shares are approximate.", "A shell's centre is the mean energy of the middle 80% of its filled states, over all its element's atoms, and its marks are the means around their 10% and 90% points. Its count includes its share of the bonds, so a formally empty shell has one too.", "Energies are from the Fermi level, and states are counted down to −12 eV, or −17 for P 3p, Te 5s and Te 5p. A shell may have gaps between its marks, so its centre is a mean and needn't be a level. Weight in a distant band can pull a mark far out, and the centre too.", "Densities of states are of both spins, and are converged to about 5%, except beside narrow peaks and in dips. Those at the Fermi level are averaged over about 0.1 eV, so beside a steep edge they take in its tail.", "The rest of the states lies in shells that aren't named, such as most elements' outer s, or in no orbital, as between the atoms. Most metals' empty p shells aren't projected on, so their neighbours' counts and shares take in part of that weight.", "These states are calculated without spin–orbit coupling, which would split Te 5p."], "structure": {"cell": {"a": 14.72, "b": 4.441, "c": 5.969, "beta": 111.26}, "sites": [["Pd", "4i", 0.1026, 0, 0.3996], ["Pd", "4i", 0.1417, 0, 0.9192], ["Pd", "4i", 0.3051, 0, 0.7499], ["Pd", "4i", 0.4861, 0, 0.2134], ["P", "2a", 0, 0, 0], ["Te", "4i", 0.323, 0, 0.3172]], "relaxed_in": "r²SCAN", "starting_structure": "a calculated one from the Alexandria database"}, "values": {"filled_shells": {"Pd 4d": {"electrons_per_atom": 9.3, "centre_eV": -3.01, "lower_mark_eV": -5.2, "upper_mark_eV": -1.3}, "P 3p": {"electrons_per_atom": 3.4, "centre_eV": -5.47, "lower_mark_eV": -6.9, "upper_mark_eV": -1.3}, "Te 5s": {"electrons_per_atom": 1.7, "centre_eV": -12.65, "lower_mark_eV": -13.5, "upper_mark_eV": -4.7}, "Te 5p": {"electrons_per_atom": 4.0, "centre_eV": -5.08, "lower_mark_eV": -6.9, "upper_mark_eV": -0.9}}, "states_at_the_fermi_level_per_eV_per_atom": 0.45, "mean_states_per_eV_per_atom_in_ranges_from_the_fermi_level": {"−1.5 to 0 eV": 0.73, "−0.3 to 0 eV": 0.43, "0 to 0.3 eV": 0.5, "0 to 1.5 eV": 0.4}, "shares_at_the_fermi_level_percent": {"Pd 4d": 54, "Te 5p": 22, "P 3p": 7, "Te 5s": 3, "the rest": 13}, "states_at_the_fermi_level_per_eV_per_atom_of_its_element": {"Pd 4d": 0.33, "P 3p": 0.35, "Te 5s": 0.084, "Te 5p": 0.55}}, "ground_state": {"method": "r²SCAN", "program": "our DFT code", "energy_above_hull_meV_per_atom": 69, "magnetic_order": "none"}, "notes_on_the_results": {"notes": ["Within 1.5 eV of the Fermi level the density of states, per eV and atom and averaged over about 0.1 eV, is highest (1.71) at the lower end of that range. Within 1.5 eV of the Fermi level it is lowest (0.20) at the upper end of that range."]}, "run_times": {"this_property": ["Our DFT code, r²SCAN single point with density of states (11 atoms, 567 k-points, 3,072-point k-mesh for the density of states): 74 s on 16 vCPUs (AMD EPYC)."]}}